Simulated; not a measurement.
{"material": "amorphous Al₅₃B₄₇ oxynitride with 15% N", "nominal_atomic_percent": {"Al": 22.13, "B": 19.62, "N": 8.74, "O": 49.51}, "how_its_cells_were_made": "The learned potential PET-MAD-S 1.6 cooled 6 melts of about 103 atoms (starting temperature 3400 to 3800 K) at 94 to 110 K/ps, with its pressure corrected to DFT's, to 45% of their starting temperature, and then to 300 K in a few ps. VASP, in r²SCAN+rVV10 without spin, then relaxed each glass's atoms and volume at 0 K. Springs kept the hot anions from pairing. So fast a quench leaves more disorder than a real glass has, and the composition may really crystallise or unmix.", "caution": "Some of these results are doubtful; see the notes after them.", "cell": "Number 1 of 6. One cell's values scatter about the glass's.", "atoms_in_the_cell": {"Al": 23, "B": 20, "N": 9, "O": 51}, "structure": {"method": "A learned potential's quench, last relaxed in r²SCAN+rVV10 by our DFT code.", "cubic_cell_side_angstrom": 10.472, "positions_angstrom": {"Al": [[0.99, 1.67, 0.59], [10.42, 3.99, 2.23], [7.23, 0.34, 3.71], [1.06, 6.55, 0.64], [0.68, 9.69, 5.09], [7.44, 3.86, 3.2], [8.12, 5.1, 8.12], [3.3, 7.52, 6.02], [2.95, 5.74, 8.55], [6.03, 2.96, 5.31], [1.65, 1.22, 3.28], [6.71, 1.63, 1.08], [2.6, 4.18, 0.23], [7.61, 4.64, 0.61], [3.59, 1.61, 1.47], [8.77, 2.48, 9.17], [1.93, 9.19, 2.02], [4.92, 8.3, 8.37], [2.02, 5.94, 3.17], [5.21, 10.14, 5.84], [8.7, 0.06, 0.61], [4.93, 5.42, 4.44], [0.16, 9.5, 9.41]], "B": [[2.36, 3.56, 6.98], [8.43, 9.74, 5.98], [5.44, 5.86, 7.23], [4.69, 9.65, 3.18], [9.21, 7.75, 7.81], [5.17, 5.67, 9.75], [7.39, 1.36, 7.01], [2.59, 8.28, 9.9], [0.31, 3.95, 9.07], [3.99, 7.63, 3.4], [3.59, 3.38, 3.86], [7.22, 9.32, 7.54], [0.03, 4.5, 6.71], [2.65, 1.25, 6.05], [9.91, 4.74, 4.44], [8.96, 8.22, 4.28], [1.25, 7.93, 7.24], [8.91, 7.81, 0.51], [9.78, 0.66, 7.35], [7.86, 6.8, 2.5]], "N": [[3.73, 8.86, 2.65], [3.16, 2.31, 3.1], [4.82, 6.42, 8.47], [9.92, 4.32, 7.98], [8.68, 1.52, 7.62], [7.03, 10.46, 6.5], [5.57, 10.13, 4.02], [0.16, 8.08, 8.09], [8.35, 8.67, 7.02]], "O": [[9.65, 5.03, 5.73], [8.94, 8.98, 10.22], [0.54, 5.12, 3.7], [3.59, 8.89, 9.3], [8.22, 9.46, 4.52], [8.29, 7.16, 3.74], [4.58, 8.63, 6.6], [7.87, 1.36, 10.24], [3.27, 4.29, 7.62], [1.44, 4.69, 9.41], [3.43, 4.79, 3.52], [2.93, 7.18, 4.28], [2.23, 0.47, 1.55], [6.41, 9.13, 8.59], [5.1, 6.89, 3.42], [9.71, 0.03, 6.03], [7.77, 3.91, 9.4], [6.43, 4.51, 4.47], [1.59, 4.97, 1.48], [9.9, 6.93, 0.41], [6.91, 3.26, 1.62], [7.06, 2.08, 4.1], [4.65, 6.12, 6.06], [1.64, 0.9, 5.13], [7.94, 7.75, 1.47], [9.34, 4.38, 0.99], [2.59, 2.48, 0.24], [7.73, 0.39, 2.04], [0.51, 2.31, 2.24], [10.19, 8.18, 4.74], [1.55, 8.95, 0.07], [1.6, 7.36, 2.13], [2.38, 2.2, 7.0], [0.05, 2.76, 9.75], [2.39, 6.9, 9.94], [1.77, 8.75, 6.21], [1.29, 4.18, 6.3], [9.16, 3.88, 3.68], [8.57, 6.73, 8.39], [6.61, 5.22, 7.17], [2.22, 6.86, 7.3], [6.33, 5.7, 10.37], [0.94, 9.96, 3.32], [0.28, 0.32, 8.2], [7.46, 5.54, 2.27], [10.37, 0.34, 0.32], [3.85, 0.67, 6.03], [4.33, 3.36, 5.03], [6.5, 2.36, 6.84], [5.12, 1.07, 1.06], [4.03, 4.96, 10.17]]}}, "density": {"method": "The volume that VASP's r²SCAN+rVV10 gave after the learned potential's quench.", "known_error": "It was 4% from the measured density (root mean square) in 45 oxide glasses and dense films.", "g_per_cm3": 2.57}, "thermal_conductivity": {"method": "Calculated by the harmonic theory of Allen and Feldman, in r²SCAN+rVV10 without spin, by our plane-wave PAW DFT code. That relaxed the cell's atoms again at its volume, to 0.003 eV/Å, and found its force constants by perturbation theory, at 500 eV and Γ. They were interpolated to 4×4×4 wavevectors, with the long-ranged forces of the Born charges. A mode's diffusivity sums its couplings to the others by the heat flux, and we gave that sum's delta function a Gaussian's standard deviation of 1.7 meV, which is four spacings of the lower half of the modes. The modes have Bose–Einstein statistics, and the structure is frozen at every temperature. Anharmonicity, the long free paths of sound waves, any electrons' heat and a film's interfaces are left out.", "known_error": "It usually reads low, and it failed its check on films. For about 55 bulk oxide glasses at room temperature, it gave a median 0.8 of the measured value, and 0.65 to 1.1 for eight in ten. About a quarter of those were measured as diffusivities, which we multiplied by our own heat capacities. For 19 oxide and nitride films the median was 0.8 too, but that range was 0.5 to 1.6, and it predicted the changes between one laboratory's films no better than assuming none. In–Zn and In–Ga–Zn oxides read 0.45 to 0.75, and no oxide of Hf or Zr could be checked. Other temperatures are nearly unchecked, and the cold values can be much lower still, as Si₃N₄'s was at 100 K.", "at_300_k_w_per_m_k": 0.991, "along_x_y_and_z_at_300_k_w_per_m_k": [0.93, 1.07, 0.97], "by_temperature_w_per_m_k": {"100 K": 0.423, "150 K": 0.628, "200 K": 0.785, "250 K": 0.902, "300 K": 0.991, "400 K": 1.11, "500 K": 1.18, "600 K": 1.23}}, "dielectric_response": {"method": "Perturbation theory in r²SCAN+rVV10 by our DFT code, on a shifted 2×2×2 mesh, with the ions' part from the harmonic modes at Γ. One soft mode can dominate that part in a cell.", "known_error": "These weren't themselves checked against measurements. In 356 oxide cells both constants were a median 2% above those of a method in VASP, whose static constant erred by about 25% against measured oxides. That one was 1.6 to 1.8 times too high for five of nine films with much La or Zr, and only 0.4 to 0.6 of the four highest measured constants, those of Nb₂O₅, SrTa₂O₆, LaLuO₃ and a bismuth borate.", "electronic_dielectric_constant": 2.68, "static_dielectric_constant": 6.43, "mean_born_charges_e": {"Al": 2.79, "B": 2.09, "N": -1.96, "O": -1.73}}, "notes_on_the_results": {"caution": ["In this cell, as last relaxed in r²SCAN+rVV10 by our DFT code, boron has only two neighbours within 2 Å at 1 of 20 sites. The learned potential's fast quench often leaves such atoms, which a real glass needn't have. In r²SCAN+rVV10, cells with them typically have a harmonic mode at 1,800 to 2,100 cm⁻¹, which cells without them lack."]}, "run_times": ["r²SCAN+rVV10 relaxation, perturbation theory with a field and Allen–Feldman sums in our DFT code (103 atoms): 357 s on 16 vCPUs (AMD EPYC)."]}